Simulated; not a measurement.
{"material": "amorphous SiO₂/largely crystalline HfO₂ with an oxide layer of 75% La and 25% Dy", "family": "dipole layers between amorphous silica and largely crystalline hafnia", "design": {"dopant": "La", "codopant": "Dy", "share": 25}, "added_cations_1e14_per_cm2": {"Dy": 1.81, "La": 5.44}, "method": "Learned potentials made this structure. NEP89 quenched the two films, and PET-MAD relaxed them, and then, with every mass set to 25 u, melted the middle of the stack at 5000 K, held it at 3200 K for 4.5 ps, cooled it to 1400 K in 9 ps and then to 100 K, and relaxed it. r²SCAN in our DFT code at 500 eV (PAW, Γ point, dipole correction) then relaxed it for up to 12 steps, towards 0.12 eV/Å. Atoms tagged 0 stayed where the potentials put them, and those tagged 2 moved as one body. The undoped stacks' and crystalline oxides' values were calculated beforehand in our DFT code, with the same PAW files. A threshold shift is the vacuum step of a blank, which is the same stack with a layer of HfO₂, less this stack's. The learned potential is poor for open 4f shells, so it melted Y in place of Dy, and only the DFT relaxation tells the two apart. There Dy is trivalent, with its 4f electrons held in the core, so their levels are left out of the gap.", "check_against_measurements": "This method missed its check: for six elements, differences between mean shifts were 0.32 V off, where 0.25 was allowed and predicting no change gives 0.44. That supports a large change's direction, and not its size. The other quantities are unchecked. Measured with Dy alone, in other stacks: about −0.25 V from a 1 nm cap, of which an unknown share reached the interface (Van Elshocht et al., Journal of Vacuum Science and Technology B 27, 209, 2009).", "limits": "There is no silicon channel, gate metal or fixed charge, and the layer was put at the interface by hand. The potentials have no explicit long-range electrostatics. PET-MAD's energies favour large dipoles more than r²SCAN's do, so it probably exaggerates differences between layers. The slab's free faces can set its gap. The melt's height is fixed by an assumed volume for each oxide, which the added thickness mostly repeats.", "note": "This is one small glass. Its step scatters from glass to glass by 0.6 to 1.2 V, depending on the layer, so only the mean of many is a prediction. A state's shares are as our DFT code divides it among the atoms, and another division would give other shares.", "caution": "Some of these results are doubtful; see the notes after them.", "zero_of_the_shifts": "The blank only adds HfO₂ to HfO₂, which should shift nothing, yet its vacuum step lies 0.26 ± 0.05 V from that of the stack with no layer, for an unknown cause. So the zero of these shifts is unsure by about that much, and those from the blank were mostly more negative than the measured ones.", "threshold_shift_of_all_cells_V": {"mean": -0.62, "standard_error": 0.06, "cells": 127, "mean_from_the_stack_with_no_layer": -0.359}, "r2SCAN": {"vacuum_step_hafnia_less_silica_eV": -0.471, "slab_gap_eV": 4.01, "highest_filled_state_shares": {"O": 0.95, "Si": 0.0, "Hf": 0.05, "Dy": 0.0, "La": 0.0}, "lowest_empty_state_shares": {"O": 0.38, "Si": 0.0, "Hf": 0.49, "Dy": 0.0, "La": 0.12}, "threshold_shift_V": -1.054, "largest_force_left_eV_per_angstrom": 0.1, "dopants": {"Dy": {"effective_coordination_number": 5.32, "oxygen_bond_angstrom": 2.264, "share_of_its_oxygens_on_Si": 0.18, "share_of_its_oxygens_on_Hf": 0.73}, "La": {"effective_coordination_number": 6.08, "oxygen_bond_angstrom": 2.475, "share_of_its_oxygens_on_Si": 0.31, "share_of_its_oxygens_on_Hf": 0.69}}, "Si_O_Si_bridges": 43, "oxygens_on_one_Si": 10, "O_O_bonds": 0}, "structure_from_the_learned_potentials": {"cell_angstrom": [10.5, 10.5, 29.0], "elements": "O Si Si O O O Si O O O O Si O Si Si O Si Si O O O Si Si O O O O O O O O O Si O O O Si Si O O O Si O O O O Si O Si O Si O O O O Si O O Si Si O O Si Si O O Si O Si O O O Hf O O Hf O O Hf O O O Hf Hf Hf O O Hf O O Hf O O Hf O O O Hf O O O O O O Hf Hf O O O O O O O O O O O Hf Hf O O O O O O Hf Hf O O Hf O O Hf Hf Hf O O O O Hf O Hf Hf Hf O O Dy O O Dy O La O La La O O La O O La O O La", "tags": "11011110011110101111101110110111100101000000001100000110011111001001000012212211222112212211122211111112211121121222122111212212221122222111122111111111111111111111", "positions_angstrom": [[1.353, 2.498, 9.603], [1.67, 7.979, 9.17], [0.545, 3.571, 8.654], [0.475, 2.206, 12.313], [10.084, 4.344, 9.796], [8.603, 2.873, 11.401], [4.815, 2.047, 11.599], [4.433, 6.752, 5.067], [5.133, 9.379, 5.563], [8.475, 9.178, 9.978], [4.849, 5.476, 9.31], [8.639, 4.345, 10.626], [7.759, 0.842, 12.724], [8.955, 9.348, 6.703], [5.304, 9.64, 11.832], [5.259, 4.156, 5.123], [9.283, 7.865, 10.454], [7.269, 10.175, 13.756], [3.529, 5.781, 15.805], [4.931, 1.706, 9.994], [4.492, 3.084, 14.866], [8.358, 6.497, 7.957], [2.43, 9.362, 11.623], [6.085, 2.936, 12.027], [3.536, 2.757, 12.281], [4.256, 7.725, 7.504], [8.67, 6.627, 9.553], [9.165, 7.892, 12.026], [6.817, 6.023, 7.881], [5.028, 0.637, 12.382], [8.585, 9.526, 14.427], [6.501, 9.02, 12.786], [5.858, 0.533, 9.273], [9.848, 2.943, 7.68], [9.446, 10.3, 7.917], [8.614, 5.264, 11.977], [4.066, 5.213, 5.501], [0.846, 1.555, 10.878], [5.896, 3.523, 7.533], [5.955, 1.586, 5.608], [10.474, 4.151, 5.39], [6.244, 3.152, 5.987], [1.408, 8.662, 7.74], [2.59, 8.597, 5.5], [10.284, 9.016, 5.778], [8.441, 7.936, 7.277], [3.134, 2.792, 13.899], [10.048, 0.75, 10.289], [6.064, 0.06, 6.221], [7.864, 3.404, 5.801], [1.165, 8.214, 6.207], [2.559, 4.74, 5.053], [1.379, 4.453, 7.556], [7.445, 0.935, 9.327], [1.5, 8.78, 12.798], [1.242, 4.994, 6.005], [0.971, 6.608, 6.036], [2.459, 6.566, 9.034], [7.536, 2.447, 12.522], [8.865, 0.118, 9.389], [5.638, 9.721, 10.25], [7.28, 4.281, 9.685], [9.262, 3.897, 6.465], [3.867, 6.323, 8.294], [2.582, 8.916, 10.08], [5.434, 0.229, 7.721], [4.122, 8.143, 5.906], [0.324, 7.815, 9.996], [6.134, 4.733, 8.594], [9.126, 5.378, 7.107], [7.634, 10.082, 6.064], [3.843, 5.244, 7.1], [3.263, 4.101, 16.943], [5.548, 7.747, 22.13], [5.547, 10.47, 21.937], [0.722, 9.065, 17.655], [9.048, 7.746, 22.129], [7.3, 5.26, 23.891], [0.308, 1.948, 17.231], [2.49, 8.8, 19.104], [9.05, 10.47, 21.937], [0.297, 2.819, 23.941], [9.048, 3.967, 23.518], [6.398, 3.751, 15.431], [8.936, 6.377, 16.479], [3.797, 5.261, 23.892], [9.046, 2.496, 22.129], [5.315, 6.735, 16.089], [3.797, 8.069, 23.944], [7.297, 2.819, 23.947], [9.105, 0.421, 19.713], [1.356, 3.629, 17.11], [6.847, 2.47, 17.088], [9.049, 9.216, 23.52], [0.298, 8.068, 23.943], [0.298, 0.011, 23.894], [0.356, 6.662, 20.2], [2.172, 6.742, 19.328], [4.179, 8.349, 15.54], [7.093, 6.818, 20.264], [9.439, 8.012, 17.585], [7.874, 9.205, 19.35], [0.402, 1.261, 20.303], [0.297, 5.261, 23.892], [2.048, 3.966, 23.518], [9.002, 7.466, 19.622], [1.68, 0.52, 17.854], [3.967, 2.318, 17.439], [7.298, 0.009, 23.894], [3.394, 5.109, 18.706], [4.01, 6.905, 20.313], [9.049, 5.22, 21.934], [3.921, 8.901, 12.17], [2.048, 10.469, 21.937], [5.548, 5.221, 21.936], [5.548, 2.496, 22.131], [7.313, 1.218, 20.204], [5.548, 3.967, 23.518], [7.297, 6.632, 22.418], [8.713, 5.73, 18.456], [6.232, 5.59, 14.572], [6.42, 3.93, 19.471], [2.048, 2.495, 22.129], [5.523, 7.284, 18.073], [3.798, 2.82, 23.944], [3.797, 1.38, 22.42], [5.421, 5.688, 19.33], [7.298, 8.068, 23.945], [2.047, 5.22, 21.935], [2.048, 9.216, 23.519], [10.479, 9.267, 19.663], [3.768, 1.0, 20.214], [0.297, 6.631, 22.417], [5.549, 9.217, 23.52], [0.296, 1.38, 22.419], [2.047, 7.747, 22.127], [3.798, 0.01, 23.895], [10.289, 1.912, 15.338], [9.397, 2.52, 18.576], [2.018, 0.119, 19.886], [6.288, 0.133, 14.959], [7.297, 1.381, 22.42], [3.797, 6.632, 22.418], [7.963, 3.786, 18.184], [1.96, 0.434, 11.41], [2.052, 3.956, 14.177], [8.024, 6.846, 13.391], [5.55, 10.386, 17.945], [8.317, 4.45, 16.249], [5.46, 1.905, 18.995], [7.381, 7.432, 15.895], [5.536, 9.002, 19.881], [1.145, 9.312, 15.691], [4.067, 0.309, 16.02], [2.141, 7.354, 14.879], [7.762, 3.112, 13.984], [9.831, 6.24, 14.693], [7.602, 9.74, 16.825], [2.615, 1.317, 14.404], [9.596, 0.166, 17.625], [10.244, 3.836, 13.881], [5.606, 4.866, 17.123], [1.467, 7.114, 17.466], [0.337, 0.13, 13.844]]}, "structure_after_r2SCAN": {"cell_angstrom": [10.5, 10.5, 29.0], "elements": "O Si Si O O O Si O O O O Si O Si Si O Si Si O O O Si Si O O O O O O O O O Si O O O Si Si O O O Si O O O O Si O Si O Si O O O O Si O O Si Si O O Si Si O O Si O Si O O O Hf O O Hf O O Hf O O O Hf Hf Hf O O Hf O O Hf O O Hf O O O Hf O O O O O O Hf Hf O O O O O O O O O O O Hf Hf O O O O O O Hf Hf O O Hf O O Hf Hf Hf O O O O Hf O Hf Hf Hf O O Dy O O Dy O La O La La O O La O O La O O La", "tags": "11011110011110101111101110110111100101000000001100000110011111001001000012212211222112212211122211111112211121121222122111212212221122222111122111111111111111111111", "positions_angstrom": [[1.381, 2.485, 9.536], [1.696, 7.97, 9.148], [0.545, 3.571, 8.654], [0.549, 2.222, 12.212], [10.133, 4.396, 9.759], [8.674, 2.864, 11.244], [4.871, 2.068, 11.501], [4.433, 6.752, 5.067], [5.133, 9.379, 5.563], [8.47, 9.173, 9.951], [4.852, 5.479, 9.309], [8.684, 4.369, 10.569], [7.822, 0.815, 12.483], [8.955, 9.348, 6.703], [5.353, 9.647, 11.774], [5.259, 4.156, 5.123], [9.314, 7.88, 10.42], [7.369, 10.207, 13.588], [3.671, 5.871, 15.53], [4.963, 1.724, 9.906], [4.57, 3.187, 14.643], [8.358, 6.497, 7.957], [2.506, 9.367, 11.519], [6.156, 2.934, 11.92], [3.59, 2.827, 12.102], [4.256, 7.725, 7.504], [8.696, 6.627, 9.543], [9.234, 7.918, 11.982], [6.817, 6.023, 7.881], [5.052, 0.655, 12.29], [8.698, 9.602, 14.264], [6.568, 9.025, 12.693], [5.896, 0.54, 9.244], [9.848, 2.943, 7.68], [9.446, 10.3, 7.917], [8.69, 5.243, 11.936], [4.066, 5.213, 5.501], [0.905, 1.541, 10.801], [5.896, 3.523, 7.533], [5.955, 1.586, 5.608], [10.474, 4.151, 5.39], [6.244, 3.152, 5.987], [1.408, 8.662, 7.74], [2.59, 8.597, 5.5], [10.284, 9.016, 5.778], [8.441, 7.936, 7.277], [3.2, 2.868, 13.716], [10.104, 0.704, 10.265], [6.064, 0.06, 6.221], [7.864, 3.404, 5.801], [1.165, 8.214, 6.207], [2.559, 4.74, 5.053], [1.379, 4.453, 7.556], [7.478, 0.953, 9.3], [1.533, 8.755, 12.628], [1.242, 4.994, 6.005], [0.971, 6.608, 6.036], [2.451, 6.54, 9.018], [7.619, 2.425, 12.364], [8.882, 0.114, 9.388], [5.676, 9.72, 10.192], [7.303, 4.305, 9.661], [9.262, 3.897, 6.465], [3.867, 6.323, 8.294], [2.678, 8.896, 9.992], [5.434, 0.229, 7.721], [4.122, 8.143, 5.906], [0.351, 7.843, 9.965], [6.134, 4.733, 8.594], [9.126, 5.378, 7.107], [7.634, 10.082, 6.064], [3.843, 5.244, 7.1], [3.337, 4.155, 16.602], [5.687, 7.87, 21.774], [5.686, 10.594, 21.581], [0.828, 9.131, 17.361], [9.186, 7.87, 21.773], [7.438, 5.384, 23.536], [0.445, 2.019, 16.999], [2.598, 8.843, 18.699], [9.189, 10.593, 21.581], [0.436, 2.943, 23.586], [9.186, 4.091, 23.162], [6.494, 3.801, 15.192], [9.226, 6.421, 16.282], [3.935, 5.385, 23.536], [9.184, 2.62, 21.773], [5.46, 6.815, 15.765], [3.936, 8.193, 23.588], [7.436, 2.942, 23.591], [9.235, 0.543, 19.404], [1.425, 3.736, 16.842], [6.959, 2.583, 16.832], [9.188, 9.34, 23.164], [0.437, 8.192, 23.587], [0.437, 0.135, 23.538], [0.49, 6.778, 19.872], [2.29, 6.796, 18.986], [4.344, 8.416, 15.243], [7.219, 6.919, 19.922], [9.526, 8.116, 17.35], [8.008, 9.32, 19.095], [0.562, 1.382, 19.943], [0.435, 5.385, 23.536], [2.187, 4.09, 23.162], [9.126, 7.562, 19.356], [1.832, 0.593, 17.524], [4.059, 2.415, 17.164], [7.436, 0.133, 23.538], [3.517, 5.204, 18.351], [4.142, 7.017, 19.948], [9.188, 5.344, 21.578], [3.974, 8.904, 12.11], [2.187, 10.593, 21.581], [5.687, 5.344, 21.58], [5.687, 2.619, 21.775], [7.444, 1.354, 19.868], [5.687, 4.091, 23.163], [7.436, 6.755, 22.062], [8.897, 5.783, 18.216], [6.314, 5.62, 14.262], [6.55, 4.052, 19.162], [2.187, 2.619, 21.773], [5.724, 7.417, 17.723], [3.936, 2.943, 23.588], [3.936, 1.504, 22.064], [5.553, 5.8, 18.959], [7.437, 8.192, 23.59], [2.186, 5.344, 21.579], [2.187, 9.34, 23.163], [10.654, 9.403, 19.38], [3.899, 1.049, 19.872], [0.436, 6.754, 22.061], [5.687, 9.341, 23.164], [0.435, 1.504, 22.063], [2.186, 7.871, 21.771], [3.936, 0.134, 23.539], [10.398, 1.958, 15.131], [9.5, 2.578, 18.294], [2.133, 0.173, 19.548], [6.397, 0.21, 14.768], [7.436, 1.505, 22.064], [3.936, 6.755, 22.062], [8.104, 3.878, 17.909], [2.041, 0.435, 11.296], [2.15, 4.05, 14.032], [8.101, 6.843, 13.337], [5.666, 10.5, 17.656], [8.473, 4.55, 15.957], [5.576, 2.029, 18.691], [7.626, 7.38, 15.601], [5.64, 9.116, 19.561], [1.326, 9.369, 15.429], [4.123, 0.309, 15.787], [2.21, 7.348, 14.606], [7.872, 3.055, 13.827], [10.121, 6.3, 14.496], [7.692, 9.732, 16.607], [2.695, 1.398, 14.212], [9.729, 0.226, 17.327], [10.314, 3.898, 13.774], [5.743, 4.971, 16.833], [1.454, 7.113, 17.14], [0.399, 0.154, 13.668]]}, "notes_on_the_results": {"known_limit": "Where our DFT code holds a lanthanide's 4f shell in the core, it uses pslibrary's PAW files with an added f projector. That projector was set by agreement with VASP, so a repeat in VASP isn't wholly independent. "}, "run_times": ["melt and quench of 2 cells with the learned potential PET-MAD, 64 runs (164 atoms): 2,838 to 6,521 s each on 4 vCPUs (AMD EPYC, Intel Xeon).", "r²SCAN relaxation in our DFT code, 127 runs (164 atoms): 148 to 838 s each on 16 vCPUs (AMD EPYC, Intel Xeon).", "HSE06 single point in our DFT code, 4 runs (164 atoms): 502 to 893 s each on 16 vCPUs (AMD EPYC, Intel Xeon)."]}